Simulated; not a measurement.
{"material": "amorphous SiO₂/largely crystalline HfO₂ with an oxide layer of 50% Dy and 50% Gd, at 3.6×10¹⁴ cations/cm²", "family": "thinner and thicker dipole layers between amorphous silica and largely crystalline hafnia", "design": {"dopant": "Dy", "codopant": "Gd", "share": 50, "cations": 4}, "added_cations_1e14_per_cm2": {"Dy": 1.81, "Gd": 1.81}, "method": "Learned potentials made this structure. NEP89 quenched the two films, and PET-MAD relaxed them, and then, with every mass set to 25 u, melted the middle of the stack at 5000 K, held it at 3200 K for 4.5 ps, cooled it to 1400 K in 9 ps and then to 100 K, and relaxed it. r²SCAN in VASP at 420 eV (PAW, Γ point, dipole correction) then relaxed it for up to 12 steps, towards 0.12 eV/Å. Atoms tagged 0 stayed where the potentials put them, and those tagged 2 moved as one body. A threshold shift is the vacuum step of a blank, which is the same stack with a layer of HfO₂, less this stack's. The learned potential is poor for open 4f shells, so it melted Y in place of Dy, and only the DFT relaxation tells the two apart. There Dy is trivalent, with its 4f electrons held in the core, so their levels are left out of the gap. The learned potential is poor for open 4f shells, so it melted Y in place of Gd, and only the DFT relaxation tells the two apart. There Gd is trivalent, with its 4f electrons held in the core, so their levels are left out of the gap. Our DFT code has no PAW file of Eu, Gd or Yb with 4f in the core, so VASP calculated these cells. The undoped ones are our DFT code's. The blank's layer has as many cations as this one. What HSE06 adds to the blank is taken from a blank with eight. No cell was tested for whether bonds still join the silica to the hafnia.", "check_against_measurements": "At this dose the method failed its check. With La, Al and Y, mean shifts from the blank were 0.165 V off, where predicting no shift gives 0.166, though the three came out in the measured order. From the stack with no layer, which wasn't the check's zero, they were 0.05 V off. The measured values were interpolated or scaled from other doses, and the other elements and quantities are unchecked at this one. Measured with Dy alone, in other stacks: about −0.25 V from a 1 nm cap, of which an unknown share reached the interface (Van Elshocht et al., Journal of Vacuum Science and Technology B 27, 209, 2009). Measured with Gd alone, in other stacks: about −0.35 V from a cap of unknown dose, though +0.11 V without the gate's silicon overlayer (Caraveo-Frescas et al., Applied Physics Letters, 2012).", "limits": "There is no silicon channel, gate metal or fixed charge, and the layer was put at the interface by hand. The potentials have no explicit long-range electrostatics. PET-MAD's energies favour large dipoles more than r²SCAN's do, so it probably exaggerates differences between layers. The slab's free faces can set its gap. The melt's height is fixed by an assumed volume for each oxide, which the added thickness mostly repeats.", "note": "This is one small glass. Its step scatters from glass to glass by 0.6 to 1.2 V, depending on the layer, so only the mean of many is a prediction. A state's shares are of its weight inside VASP's PAW spheres, and another division would give other shares.", "caution": "Some of these results are doubtful; see the notes after them.", "zero_of_the_shifts": "The blank only adds HfO₂ to HfO₂, which should shift nothing, yet its vacuum step lies 0.21 ± 0.05 V from that of the stack with no layer, for an unknown cause. So the zero of these shifts is unsure by about that much, and those from the blank were mostly more negative than the measured ones.", "threshold_shift_of_all_cells_V": {"mean": -0.305, "standard_error": 0.072, "cells": 127, "mean_from_the_stack_with_no_layer": -0.09}, "r2SCAN": {"vacuum_step_hafnia_less_silica_eV": -1.286, "slab_gap_eV": 4.356, "highest_filled_state_shares": {"Si": 0.0, "O": 0.94, "Hf": 0.06, "Gd": 0.0, "Dy": 0.0}, "lowest_empty_state_shares": {"Si": 0.0, "O": 0.11, "Hf": 0.87, "Gd": 0.01, "Dy": 0.01}, "threshold_shift_V": -0.37, "largest_force_left_eV_per_angstrom": 0.948, "dopants": {"Dy": {"effective_coordination_number": 4.63, "oxygen_bond_angstrom": 2.234, "share_of_its_oxygens_on_Si": 0.7, "share_of_its_oxygens_on_Hf": 0.5}, "Gd": {"effective_coordination_number": 5.71, "oxygen_bond_angstrom": 2.329, "share_of_its_oxygens_on_Si": 0.4, "share_of_its_oxygens_on_Hf": 0.7}}, "Si_O_Si_bridges": 40, "oxygens_on_one_Si": 15, "O_O_bonds": 0}, "structure_from_the_learned_potentials": {"cell_angstrom": [10.5, 10.5, 28.0], "elements": "Si O O Si O O Si O O O O O O O O O O O Si Si O Si O O O O Si Si O O Si O O Si Si O Si O Si Si O O O O Si Si O O O O O O O Si Si O O O Si Si Si O O Si O O O Si O O O Si O O O O Hf O O O O Hf O O O O Hf O O O O O O Hf O Hf O O Hf O O O O Hf Hf Hf Hf Hf O Hf Hf Hf Hf O Hf Hf Hf O Hf O O O O Hf O Hf O O O O O O O O O O Hf O O Hf O Hf O O O Gd Gd O Dy O O O Dy O", "tags": "0010011010001101100100001001101110110010011110000110110111001001011101011112112111121122221212222122122211212111212211221112211122121222112221121111111111", "positions_angstrom": [[9.808, 4.388, 6.092], [6.827, 3.411, 7.886], [9.386, 6.032, 11.928], [0.954, 9.727, 6.54], [6.502, 7.398, 5.544], [4.909, 6.698, 9.94], [2.916, 4.513, 9.304], [2.878, 5.903, 8.448], [8.676, 7.492, 9.868], [0.759, 0.532, 5.554], [5.803, 4.938, 6.096], [9.678, 7.114, 7.548], [5.147, 5.962, 12.517], [4.66, 1.268, 11.593], [9.866, 4.404, 7.707], [2.954, 8.314, 9.28], [9.92, 1.739, 11.868], [4.779, 7.23, 7.381], [6.358, 0.833, 6.528], [8.779, 0.795, 11.199], [8.28, 4.0, 5.698], [10.03, 7.358, 5.985], [0.396, 3.266, 5.6], [7.738, 0.859, 7.427], [9.19, 4.547, 15.852], [0.888, 8.255, 5.859], [6.811, 3.658, 6.29], [9.998, 6.878, 10.698], [2.606, 9.91, 11.301], [4.859, 0.7, 7.244], [10.487, 4.35, 9.197], [3.022, 7.312, 11.692], [6.254, 3.116, 13.087], [3.263, 0.778, 7.678], [5.822, 3.812, 9.053], [3.32, 4.839, 10.84], [3.914, 7.117, 8.724], [10.159, 9.804, 7.562], [6.048, 1.677, 12.4], [6.037, 6.415, 6.739], [4.265, 3.652, 8.705], [0.569, 3.581, 13.277], [6.4, 4.222, 10.412], [1.529, 3.716, 9.138], [4.154, 6.182, 11.328], [0.844, 1.93, 6.405], [7.196, 6.24, 7.898], [6.655, 10.052, 5.547], [10.175, 5.834, 5.418], [2.08, 1.941, 11.603], [0.293, 5.858, 9.716], [2.39, 1.992, 6.968], [0.64, 8.079, 10.909], [3.165, 0.908, 10.955], [7.415, 8.677, 5.941], [8.634, 10.025, 12.177], [9.395, 3.66, 10.126], [3.255, 0.986, 9.31], [9.21, 0.554, 8.074], [8.287, 7.394, 8.316], [0.821, 2.122, 12.651], [6.299, 2.237, 5.683], [8.869, 8.301, 5.297], [2.249, 8.408, 10.782], [10.222, 1.77, 7.604], [7.468, 8.877, 15.064], [7.344, 1.62, 11.318], [8.113, 5.693, 15.465], [7.6, 8.695, 7.583], [9.061, 0.428, 9.664], [2.43, 9.941, 7.208], [0.914, 0.071, 15.113], [4.933, 2.952, 17.547], [8.016, 9.777, 17.249], [0.674, 7.085, 16.486], [6.253, 8.992, 22.692], [4.48, 6.648, 18.581], [2.579, 5.348, 18.96], [2.755, 8.995, 22.694], [4.045, 5.787, 16.84], [1.091, 0.982, 13.806], [8.23, 10.425, 14.056], [8.922, 1.654, 14.731], [4.499, 6.589, 20.69], [9.775, 5.332, 19.012], [2.515, 6.396, 14.599], [4.498, 2.592, 22.266], [9.751, 6.553, 22.651], [1.001, 9.314, 20.881], [2.751, 3.74, 22.703], [4.084, 3.68, 15.192], [6.249, 1.299, 22.637], [9.572, 7.785, 18.31], [2.752, 10.429, 21.16], [0.994, 1.344, 20.681], [6.253, 10.43, 21.164], [4.497, 1.339, 20.68], [10.052, 9.622, 14.995], [9.753, 10.433, 21.167], [9.753, 8.997, 22.698], [6.78, 4.964, 14.997], [4.502, 9.312, 20.875], [8.002, 1.343, 20.684], [4.503, 7.846, 22.27], [1.043, 1.147, 18.565], [8.143, 0.93, 18.457], [0.999, 2.591, 22.271], [3.136, 3.932, 16.955], [6.246, 3.74, 22.694], [0.961, 6.665, 18.514], [9.764, 2.676, 16.281], [8.128, 6.372, 18.692], [8.004, 7.846, 22.271], [6.254, 5.549, 19.041], [6.25, 5.18, 21.17], [2.75, 5.181, 21.176], [2.719, 7.806, 15.987], [5.054, 0.411, 16.647], [1.002, 7.848, 22.276], [9.749, 1.301, 22.641], [1.211, 3.92, 16.215], [2.764, 0.062, 19.024], [6.34, 0.679, 13.691], [9.751, 5.183, 21.177], [8.005, 6.592, 20.689], [9.21, 8.25, 16.296], [9.87, 10.495, 19.094], [6.247, 0.441, 19.065], [8.002, 4.066, 20.884], [8.006, 9.314, 20.878], [7.758, 2.212, 16.952], [2.752, 6.552, 22.647], [4.681, 8.02, 15.543], [2.747, 1.298, 22.632], [1.001, 4.067, 20.889], [6.255, 6.55, 22.641], [6.018, 9.183, 16.541], [2.122, 9.566, 15.385], [4.497, 4.063, 20.878], [8.0, 2.594, 22.271], [9.749, 3.742, 22.703], [4.423, 1.247, 18.437], [2.566, 2.432, 18.223], [0.997, 6.594, 20.693], [0.674, 0.996, 16.447], [6.009, 2.602, 15.483], [4.718, 5.74, 14.568], [5.715, 8.122, 18.183], [8.15, 4.145, 11.74], [2.67, 7.777, 18.078], [7.727, 6.694, 16.734], [9.909, 2.375, 18.25], [0.605, 5.357, 14.595], [9.115, 6.747, 14.727]]}, "structure_after_r2SCAN": {"cell_angstrom": [10.5, 10.5, 28.0], "elements": "Si O O Si O O Si O O O O O O O O O O O Si Si O Si O O O O Si Si O O Si O O Si Si O Si O Si Si O O O O Si Si O O O O O O O Si Si O O O Si Si Si O O Si O O O Si O O O Si O O O O Hf O O O O Hf O O O O Hf O O O O O O Hf O Hf O O Hf O O O O Hf Hf Hf Hf Hf O Hf Hf Hf Hf O Hf Hf Hf O Hf O O O O Hf O Hf O O O O O O O O O O Hf O O Hf O Hf O O O Gd Gd O Dy O O O Dy O", "tags": "0010011010001101100100001001101110110010011110000110110111001001011101011112112111121122221212222122122211212111212211221112211122121222112221121111111111", "positions_angstrom": [[9.808, 4.388, 6.092], [6.827, 3.411, 7.886], [9.289, 6.112, 11.868], [0.954, 9.727, 6.54], [6.502, 7.398, 5.544], [4.92, 6.682, 9.932], [2.904, 4.512, 9.31], [2.878, 5.903, 8.448], [8.697, 7.556, 9.846], [0.759, 0.532, 5.554], [5.803, 4.938, 6.096], [9.678, 7.114, 7.548], [5.267, 5.864, 12.448], [4.955, 0.938, 11.455], [9.866, 4.404, 7.707], [2.963, 8.302, 9.285], [10.339, 1.54, 11.652], [4.779, 7.23, 7.381], [6.358, 0.833, 6.528], [8.999, 0.774, 11.205], [8.28, 4.0, 5.698], [10.03, 7.358, 5.985], [0.396, 3.266, 5.6], [7.738, 0.859, 7.427], [9.35, 4.089, 15.705], [0.888, 8.255, 5.859], [6.811, 3.658, 6.29], [10.0, 6.926, 10.683], [2.702, 9.854, 11.302], [4.859, 0.7, 7.244], [10.455, 4.371, 9.225], [3.086, 7.288, 11.718], [5.951, 2.795, 13.175], [3.263, 0.778, 7.678], [5.816, 3.758, 9.061], [3.329, 4.837, 10.842], [3.914, 7.117, 8.724], [10.159, 9.804, 7.562], [6.212, 1.419, 12.402], [6.037, 6.415, 6.739], [4.265, 3.652, 8.705], [0.855, 3.126, 13.517], [6.373, 4.117, 10.434], [1.504, 3.734, 9.168], [4.206, 6.151, 11.337], [0.844, 1.93, 6.405], [7.196, 6.24, 7.898], [6.655, 10.052, 5.547], [10.175, 5.834, 5.418], [2.474, 1.898, 11.694], [0.287, 5.891, 9.713], [2.39, 1.992, 6.968], [0.686, 8.081, 10.927], [3.381, 0.786, 10.928], [7.415, 8.677, 5.941], [8.879, 9.917, 12.076], [9.389, 3.728, 10.228], [3.312, 0.946, 9.301], [9.21, 0.554, 8.074], [8.287, 7.394, 8.316], [1.119, 1.809, 12.63], [6.299, 2.237, 5.683], [8.869, 8.301, 5.297], [2.294, 8.369, 10.799], [10.222, 1.77, 7.604], [7.762, 8.401, 14.896], [7.625, 1.662, 11.532], [8.487, 5.318, 15.091], [7.6, 8.695, 7.583], [9.025, 0.443, 9.646], [2.43, 9.941, 7.208], [1.209, -0.37, 14.92], [5.265, 2.188, 17.548], [8.446, 9.202, 17.062], [1.047, 6.706, 16.272], [6.583, 8.219, 22.414], [4.928, 5.997, 18.296], [2.997, 4.58, 18.778], [3.085, 8.222, 22.415], [4.75, 4.888, 16.69], [1.352, 0.497, 13.582], [8.499, 10.004, 13.968], [9.22, 1.189, 14.669], [4.829, 5.816, 20.411], [10.054, 4.58, 18.762], [2.964, 5.824, 14.532], [4.828, 1.819, 21.987], [10.081, 5.78, 22.372], [1.331, 8.541, 20.602], [3.081, 2.967, 22.425], [4.139, 2.849, 15.205], [6.579, 0.526, 22.358], [9.92, 6.995, 18.06], [3.082, 9.656, 20.882], [1.324, 0.571, 20.402], [6.583, 9.657, 20.885], [4.827, 0.566, 20.402], [10.355, 9.178, 14.851], [10.083, 9.66, 20.888], [10.083, 8.224, 22.42], [7.36, 4.73, 14.121], [4.832, 8.539, 20.596], [8.332, 0.57, 20.406], [4.833, 7.073, 21.992], [1.34, 0.466, 18.32], [8.489, 0.297, 18.281], [1.329, 1.818, 21.992], [3.489, 3.297, 17.021], [6.576, 2.967, 22.415], [1.267, 5.696, 18.168], [9.94, 2.23, 16.218], [8.405, 5.666, 18.387], [8.334, 7.073, 21.993], [6.621, 4.758, 18.8], [6.58, 4.407, 20.891], [3.08, 4.408, 20.898], [3.054, 7.35, 15.787], [5.398, -0.279, 16.468], [1.332, 7.075, 21.997], [10.079, 0.528, 22.363], [1.439, 3.876, 16.605], [3.046, -0.715, 18.734], [6.616, 0.359, 13.617], [10.081, 4.41, 20.898], [8.335, 5.819, 20.41], [9.62, 7.718, 16.136], [10.225, 9.774, 18.819], [6.578, -0.36, 18.798], [8.332, 3.293, 20.605], [8.336, 8.542, 20.6], [8.042, 1.663, 16.873], [3.082, 5.78, 22.368], [5.035, 7.431, 15.691], [3.077, 0.525, 22.353], [1.331, 3.294, 20.61], [6.585, 5.777, 22.363], [6.476, 8.52, 16.508], [2.434, 9.131, 15.214], [4.827, 3.29, 20.6], [8.33, 1.821, 21.992], [10.079, 2.97, 22.424], [4.714, 0.483, 18.301], [2.899, 1.71, 18.138], [1.327, 5.821, 20.414], [1.004, 0.641, 16.21], [6.094, 1.764, 15.502], [5.025, 4.796, 14.327], [6.35, 7.354, 18.142], [8.048, 4.324, 11.805], [3.07, 6.904, 17.788], [8.001, 6.208, 16.4], [10.192, 1.694, 18.133], [1.002, 4.937, 14.656], [9.643, 6.321, 14.544]]}, "notes_on_the_results": {"known_limit": "Where our DFT code holds a lanthanide's 4f shell in the core, it uses pslibrary's PAW files with an added f projector. That projector was set by agreement with VASP, so a repeat in VASP isn't wholly independent. "}, "run_times": ["melt and quench of 2 cells with the learned potential PET-MAD, 64 runs (154 atoms): 1,922 to 4,210 s each on 4 vCPUs (AMD EPYC, Intel Xeon).", "r²SCAN relaxation in VASP, 128 runs (154 atoms): 624 to 10,352 s each on 16 vCPUs (AMD EPYC, Intel Xeon).", "HSE06 single point in VASP, 4 runs (154 atoms): 999 to 1,909 s each on 16 vCPUs (AMD EPYC, Intel Xeon)."]}